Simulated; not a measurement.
{"formula": "CdGa2SnAs4", "space_group": "I-42m", "property": "a calculation that gave no result", "of": {"calculation": "a search for hops corrected in HSE06", "settings": {"ion": "As", "by": "interstitial", "charge": 0, "directions": 1}}, "method": {"name": "a search for hops corrected in HSE06, for the crystal as relaxed in r²SCAN+rVV10", "program": "dft"}, "notes": ["The remaining notes are on the crystal's structure and ground state.", "The ground state's two gaps alone don't show whether spin–orbit coupling has inverted the bands.", "With spin–orbit coupling a gap in r²SCAN+rVV10 is usually too narrow, unless the bands are inverted, so it needn't be nearer the real one than the gap without."], "caution": "The crystal's structure or ground state is in some doubt; see the notes after the results.", "structure": {"cell": {"a": 5.852, "c": 11.732}, "sites": [["Cd", "2a", 0, 0, 0], ["Ga", "4d", 0, 0.5, 0.25], ["Sn", "2b", 0, 0, 0.5], ["As", "8i", 0.2502, 0.2502, 0.1346]], "relaxed_in": "r²SCAN+rVV10", "starting_structure": "a calculated one from the Alexandria database"}, "ground_state": {"method": "r²SCAN+rVV10", "program": "dft", "energy_above_hull_meV_per_atom": 24, "magnetic_order": "none"}, "notes_on_the_results": {"notes": ["No barrier is given for interstitial As in a neutral cell, since HSE06's saddle wasn't reached in 10 steps. The search ran in the learned potential PET-MAD, in a supercell of 64 atoms that repeats every 11.7 Å, with the crystal's lattice held. The supercell is neutral, but its interstitial may pass charge to the crystal's bands, and a real one may be charged. The lattice is r²SCAN+rVV10's, and HSE06's own could give another barrier. Nothing is added to HSE06 for the dispersion forces that the ground state's method has. As the potential relaxes it in this supercell, without DFT, the interstitial can rest in several forms. Form A is at (0.08, 0.70, 0.18), with 1 Ga at 2.32 Å and 2 As at 2.41 to 2.48 Å (1 atom of Ga has moved 1.0 Å). Form B, which is 0.01 eV higher, is a pair of As atoms 2.40 Å apart that share one As site. Form C, which is 0.05 eV higher, is at (0.19, 0.62, 0.20), with 1 Ga at 2.31 Å and 2 As at 2.42 to 2.46 Å (1 atom of Ga has moved 1.0 Å). Form D, which is 0.24 eV higher, is a pair of As atoms 2.38 Å apart that share one As site. In HSE06, form B is the lowest, and form A is 0.05 eV higher and form C is 0.10 eV higher. Energies are counted from the interstitial's lowest form, and the potential's values, in the same supercell, are in brackets. Those values, all of the potential's other figures below and the lengths of the hops come from structures that the potential relaxed and DFT didn't. The potential's figures are counted from its own lowest form, which it puts 0.03 eV below the one that is lowest in HSE06. The interstitial's hops calculated in HSE06 are one from form B to form A, in which 2 atoms move together, by 1.62 and 1.36 Å, with its saddle at 0.26 eV (0.42); one from form B to form C, in which 2 atoms move together, by 1.98 and 1.31 Å, at 0.37 eV (0.43); one from form A to form C, of 0.87 Å, at 1.57 eV (0.47). DFT's steps broke off before they had settled the saddle at 1.57 eV, so that energy is only the last step's, and is no result. The potential's own energies, on structures that it relaxed and DFT didn't, give 0.47 eV in this supercell. DFT has no energy for the saddle that limits the path, so none of its figures counts as a value. For such a defect a potential can be much farther from DFT than for a simple ion in a salt. In the supercell the potential has 0.47 eV for the saddle that limits its own easiest path, and on the same structures, with no atom moved, a second potential, PET-OMat, has 0.29 eV.", "The remaining notes are on the crystal's structure and ground state.", "In r²SCAN+rVV10, a gap as narrow as this crystal's is often half the real one, or less."]}, "run_times": {"this_calculation": ["HSE06 single point (8 atoms, 75 k-points): 26 s on 16 vCPUs (Intel Xeon).", "HSE06 single point, 18 runs (65 atoms, 4 k-points, spin-polarised): 3.9 to 6.7 min each on 32 vCPUs (Intel Xeon), summing to 92 min.", "The learned potential PET-MAD, relaxations and nudged elastic bands for an interstitial's hops, then single points of the smaller cell in PET-OMat (65 atoms, at least 27 paths, minima and saddles relaxed again with 321 atoms): 2.2 h on 16 vCPUs (Intel Xeon).", "The learned potential PET-MAD, finite-difference Hessian to precondition DFT's steps, 6 runs (65 atoms): 66 to 69 s each on 4 vCPUs (AMD EPYC), summing to 6.8 min.", "r²SCAN+rVV10 single point, 13 runs (65 atoms, 4 k-points, spin-polarised): 29 s to 1.8 min each on 16 vCPUs, summing to 13 min.", "Together these used 88 vCPU-hours."]}}